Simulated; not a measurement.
{"formula": "Sc4GeSeS2", "space_group": "P2/m", "property": "band gap", "method": {"name": "HSE06, without phonons or spin–orbit coupling", "program": "dft", "known_error": "In our tests HSE06 closed several narrow gaps, of up to 0.3 eV, and an optical one of 0.75 eV. A zero can also be false where the real crystal has a lower symmetry."}, "notes": ["The calculation keeps the crystal's symmetry, so it could miss a gap that needs orbitals or charges to order, or atoms to pair."], "values": {"band_gap_eV": 0.0}, "structure": {"cell": {"a": 6.548, "b": 3.775, "c": 6.592, "beta": 109.29}, "sites": [["Sc", "2m", 0.2615, 0, 0.7663], ["Sc", "2n", 0.252, 0.5, 0.2435], ["Ge", "1a", 0, 0, 0], ["Se", "1f", 0, 0.5, 0.5], ["S", "1e", 0.5, 0.5, 0], ["S", "1g", 0.5, 0, 0.5]], "relaxed_in": "r²SCAN", "starting_structure": "a calculated one from the Alexandria database"}, "ground_state": {"method": "r²SCAN", "program": "dft", "energy_above_hull_meV_per_atom": 19, "band_gap_eV": 0.0, "magnetic_order": "none"}, "run_times": {"this_property": ["HSE06 single point with band energies (8 atoms, 96 k-points, bands at 4 k-points): 93 s on 16 vCPUs (AMD EPYC)."]}}